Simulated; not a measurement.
{"formula": "K3Pb2TaS6", "space_group": "C2/m", "property": "spin–orbit splittings at the band edges", "method": {"name": "r²SCAN with spin–orbit coupling", "program": "dft", "known_error": "In our tests on 11 semiconductors with no atom heavier than tellurium, r²SCAN's split-off energies were typically 5% under the measured ones (in Carrier and Wei, arXiv:cond-mat/0403409), while its gaps are usually too narrow, and its spin splittings have had only one test against measurement (Sakano et al., arXiv:1205.3005)."}, "notes": ["The bands, and so the gap, were made self-consistent with spin–orbit coupling, with no atom moved.", "The crystal has an inversion, which with time reversal keeps every level twofold, so no band's spins are split.", "Coordinates of k are in the reciprocal axes of the conventional cell.", "The remaining notes are on the crystal's structure and ground state.", "With spin–orbit coupling a gap in r²SCAN+rVV10 is usually too narrow, so it needn't be nearer the real one than the gap without."], "caution": "The crystal's structure or ground state is in some doubt; see the notes after the results.", "values": {"r²SCAN_gap_without_the_coupling_eV": 1.4, "r²SCAN_gap_with_the_coupling_eV": 1.27, "valence_top_at": "zone-boundary point k = (0.5, 0.5, −0.5)", "conduction_bottom_at": "zone-boundary point k = (0.5, 0.5, −0.5)", "valence_spin_splitting_meV": 0, "valence_spin_splitting_coefficient_α_eV_Å": 0, "conduction_spin_splitting_meV": 0, "conduction_spin_splitting_coefficient_α_eV_Å": 0}, "structure": {"cell": {"a": 7.11, "b": 12.262, "c": 7.438, "beta": 108.7}, "sites": [["K", "2a", 0, 0, 0], ["K", "4g", 0, 0.3227, 0], ["Pb", "4h", 0, 0.165, 0.5], ["Ta", "2d", 0, 0.5, 0.5], ["S", "4i", 0.2834, 0, 0.7045], ["S", "8j", 0.2114, 0.3557, 0.7016]], "relaxed_in": "r²SCAN+rVV10", "starting_structure": "a calculated one from the Alexandria database"}, "ground_state": {"method": "r²SCAN+rVV10", "program": "dft", "energy_above_hull_meV_per_atom": 41, "magnetic_order": "none"}, "notes_on_the_results": {"notes": ["Without the coupling, neither edge is a threefold level that lies clear of the other bands, so no split-off energy is given.", "The remaining notes are on the crystal's structure and ground state.", "Spin–orbit coupling narrows the gap in r²SCAN+rVV10 little, if at all. In our tests on such compounds of Pb, Bi or Po, that gap was typically 20 to 30% narrower than HSE06's, which may itself be too wide."]}, "run_times": {"this_property": ["r²SCAN single point, 2 runs (12 atoms): 9 s (32 k-points) and 29 s (135 k-points) on 4 vCPUs (Intel Xeon).", "r²SCAN single point with band energies (12 atoms, 32 k-points, bands at 77 k-points): 15 s on 16 vCPUs (Intel Xeon).", "r²SCAN single point with band energies (12 atoms, 32 k-points, bands at 50 k-points): 19 s on 4 vCPUs (Intel Xeon).", "r²SCAN+SOC single point with band energies (12 atoms, 32 k-points, with a search for the band edges over many further k-points): 23 s on 16 vCPUs (Intel Xeon).", "Together these used 14 vCPU-minutes."]}}